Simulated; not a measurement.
{"formula": "Ba2Sn", "space_group": "Pnma", "property": "self-trapping of a carrier as a small polaron", "of": {"carrier": "hole"}, "method": {"name": "r²SCAN supercell at one k-point, searched from several distortions in PBEsol, with the carrier's self-interaction avoided by taking its energy from an orbital of the distorted, neutral cell and its forces from a run with a twentieth of it", "program": "VASP 6.6.1, with our DFT code for the permittivities", "known_error": "In 34 cases in oxides and halides, of which only three were free holes, it agreed with measurement on whether a carrier traps itself."}, "notes": ["The supercell has 48 atoms, and its images lie 13.8 Å apart. In that cell, at one mean-value k-point, away from Γ, VASP relaxed three starting distortions with PBEsol, in which none bound the hole, and then the likeliest of them with r²SCAN. In r²SCAN, at that k-point, the undistorted cell's highest filled orbital is 67% on Sn and 33% on Ba, counting only what lies within spheres about the atoms.", "A starting distortion around a single atom was calculated for Sn and Ba.", "The values leave out spin–orbit coupling."], "caution": "The crystal's structure or ground state is in some doubt; see the notes after the results.", "structure": {"cell": {"a": 8.816, "b": 5.672, "c": 10.656}, "sites": [["Ba", "4c", 0.0202, 0.25, 0.178], ["Ba", "4c", 0.1533, 0.25, 0.5795], ["Sn", "4c", 0.2491, 0.25, 0.8975]], "relaxed_in": "r²SCAN", "starting_structure": "a calculated one from the Materials Project"}, "values": {"trapping_energy_eV": 0.0}, "ground_state": {"method": "r²SCAN", "program": "our DFT code", "energy_above_hull_meV_per_atom": 0, "magnetic_order": "none"}, "notes_on_the_results": {"notes": ["No self-trapped hole was found. From the likeliest starting structure it spread too far to count as localised in both functionals, even when the forces that it exerts on the atoms were artificially increased. So the trapping energy is given as 0. A large polaron, wider than the cell, isn't ruled out.", "The remaining notes are on the crystal's structure and ground state.", "In r²SCAN, a gap as narrow as this crystal's is often half the real one, or less."]}, "run_times": {"this_property": ["Our DFT code, r²SCAN single point, 2 runs (12 atoms): 11 s (24 k-points) and 22 s (90 k-points) on 4 vCPUs (AMD EPYC).", "Our DFT code, r²SCAN DFPT permittivity and Born charges with their ground state (12 atoms, 16 k-points): 3.3 min on 16 vCPUs (AMD EPYC).", "Our DFT code, r²SCAN DFPT Γ-point phonons with their ground state (12 atoms, 16 k-points): 5.2 min on 16 vCPUs (AMD EPYC)."]}}